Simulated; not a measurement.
{"formula": "In2Bi", "space_group": "P6_3/mmc", "property": "relaxed structure and formation energy", "method": {"name": "r²SCAN+rVV10", "program": "dft", "known_error": "On compounds with a large volume per atom in our tests, it missed measured formation enthalpies by 0.06 eV per atom and volumes by 1.7% on average. Its competing phases and elements may have used one too. Put on one zero, their energies agreed within 0.13 meV per atom in nine of ten, but about one magnetic run in fifty ended in another state."}, "notes": ["A learned potential took the relaxation's first steps, and DFT finished it. No distortion of lower symmetry was looked for, except any that an order of spins or orbitals brings, so the crystal may be unstable against one.", "The values with spin–orbit coupling rest on a further run, with no atom moved. All the others leave it out.", "The hull is built from a list of measured and predicted phases of these elements, in the same method. Most of those were relaxed by a learned potential and then loosely by DFT, which in a few left the potential's cell as it was.", "Without spin–orbit coupling, which lowers free atoms of Tl, Pb, Bi and Po, the cohesive energy is too high.", "The states at the Fermi level are averaged over about 0.1 eV.", "A label such as In1 counts that element's sites, in the structure's order.", "The formation energy is relative to fcc In and rhombohedral Bi."], "values": {"formation_energy_eV_per_atom": 0.022, "energy_above_hull_meV_per_atom": 48, "cohesive_energy_eV_per_atom": 2.59, "band_gap_eV": 0.0, "states_at_fermi_level_per_eV_per_atom": 0.42, "unenhanced_sommerfeld_coefficient_mJ_per_K2_per_mol_of_atoms": 0.98, "density_g_per_cm3": 8.58, "volume_Å3_per_atom": 28.28, "magnetic_order": "none", "formation_energy_with_spin_orbit_eV_per_atom": 0.023, "band_gap_with_spin_orbit_eV": 0.0, "states_at_fermi_level_with_spin_orbit_per_eV_per_atom": 0.44, "dimensions_of_bonding": 3, "is_polar": false, "nearest_neighbours_Å": {"In–Bi": 3.17, "In–In": 3.25}, "neighbours": {"In1": "8 In (2 at 3.25 and 6 at 3.56 Å) and 6 Bi at 3.56 Å", "In2": "5 Bi (3 at 3.17 and 2 at 3.25 Å) and 6 In at 3.56 Å", "Bi": "11 In (3 at 3.17, 2 at 3.25 and 6 at 3.56 Å)"}, "lowest_mixture_of_other_formulas": [{"formula": "InBi", "space_group": "F-43m", "share_of_atoms": 0.667, "formation_energy_eV_per_atom": -0.04, "structure_is_from": "the Materials Project"}, {"formula": "In", "share_of_atoms": 0.333}], "energy_above_that_mixture_meV_per_atom": 48}, "measured": ["The measured Debye temperature is 92 ± 8 K, by heat capacity, on a single crystal (Nishimura et al., Physica B Condensed Matter, 2003).", "The measured melting point is 362 K (quoted by Robinson and Bever, 1965).", "The measured electron–phonon coupling is 1.4 (quoted by Gandhi and Wu, Scientific Reports, 2017).", "The measured superconducting critical temperature is 5.9 K, by SQUID magnetometry, on a single crystal (Kuang et al., arXiv:2105.11850, 2021).", "The measured Sommerfeld coefficient is 10.62 mJ/K² per mole of formula units, at a low temperature, by relaxation calorimetry, on a polycrystal (Gangwar et al., arXiv:2610.22917, 2026).", "Measured: Sommerfeld coefficient 3.54 mJ/(K² mol of atoms) (at a low temperature, by relaxation calorimetry, on a polycrystal)."], "structure": {"cell": {"a": 5.494, "c": 6.492}, "sites": [["In", "2a", 0, 0, 0], ["In", "2c", "1/3", "2/3", 0.25], ["Bi", "2d", "1/3", "2/3", 0.75]], "relaxed_in": "r²SCAN+rVV10", "before_relaxation": {"source": "a calculated one from the Materials Project", "space_group": "P6_3/mmc", "cell": {"a": 5.559, "c": 6.508}, "sites": [["In", "2a", 0, 0, 0], ["In", "2c", "1/3", "2/3", 0.25], ["Bi", "2d", "1/3", "2/3", 0.75]]}}, "notes_on_the_results": {"notes": ["The InBi in the mixture lies 13 meV per atom below a measured form, which is in space group P4/nmm (COD 9008957).", "Only estimates put some other structures of this formula higher, so one may still be lower. They rest on stored DFT results in the DFT code's r²SCAN, shifted by a fit to the scale of the DFT code's r²SCAN+rVV10. Only the shift depends on structures that a learned potential relaxed. The nearest are in space groups P-6m2, Fmmm and P6/mmm, and are estimated to lie about 25, 40 and 75 meV per atom higher.", "The relaxed crystal is itself among the listed phases, one from the Materials Project, and the Materials Project or the COD lists a sample in its space group.", "No moments survive from a start with parallel spins."]}, "run_times": {"relaxation_and_ground_state": ["r²SCAN+rVV10 single point, 3 runs (6 atoms): from 7 s (294 k-points, light settings) to 11 s (294 k-points, spin-polarised, light settings) on 4 vCPUs (AMD EPYC), summing to 26 s.", "r²SCAN+rVV10 relaxation (6 atoms, 294 k-points, 5 steps): 11 s on 4 vCPUs (AMD EPYC).", "r²SCAN+rVV10 relaxation (6 atoms, 648 k-points, 6 steps): 9 s on 16 vCPUs (AMD EPYC).", "r²SCAN+rVV10 single point with band energies (6 atoms, 294 k-points, bands at 114 k-points): 14 s on 4 vCPUs (AMD EPYC).", "r²SCAN+rVV10 single point with density of states (6 atoms, 135 k-points, 1,080-point k-mesh for the density of states): 11 s on 4 vCPUs (AMD EPYC).", "r²SCAN+rVV10+SOC single point with density of states (6 atoms, 135 k-points, 1,080-point k-mesh for the density of states): 12 s on 16 vCPUs (AMD EPYC).", "Together these used 9.7 vCPU-minutes."]}}